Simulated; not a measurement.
{"formula": "Bi3W2SbO12", "space_group": "P1", "property": "relaxed structure and formation energy", "method": {"name": "r²SCAN", "program": "dft", "known_error": "On oxides and halides in our tests, it missed measured formation enthalpies by 0.07 eV per atom and volumes by 1% on average. Its competing phases and elements may have used one too. Put on one zero, their energies agreed within 0.13 meV per atom in nine of ten, but about one magnetic run in fifty ended in another state."}, "notes": ["A learned potential took the relaxation's first steps, and DFT finished it. No distortion of lower symmetry was looked for, except any that an order of spins or orbitals brings, so the crystal may be unstable against one.", "The values with spin–orbit coupling rest on a further run, with no atom moved. All the others leave it out. In our tests on four compounds of Pb, formation energies lay 0.12 eV per atom below measured enthalpies on average without the coupling, and 0.03 below with it.", "The hull is built from a list of measured and predicted phases of these elements, in the same method. Most of those were relaxed by a learned potential and then loosely by DFT, which in a few left the potential's cell as it was.", "In our tests the cohesive energies of 22 transition metals missed by 0.4 eV per atom on average, and a compound carries its elements' errors in proportion.", "Without spin–orbit coupling, which lowers free atoms of Tl, Pb, Bi and Po, the cohesive energy is too high.", "A label such as Bi1 counts that element's sites, in the structure's order.", "Our list of phases has no other structure of this formula, so none was compared."], "structure": {"cell": {"a": 5.466, "b": 5.514, "c": 8.752, "alpha": 108.64, "beta": 89.99, "gamma": 90.58}, "sites": [["Bi", "1a", 0, 0, 0], ["Bi", "1a", 0.0536, 0.3608, 0.6887], ["Bi", "1a", 0.5027, 0.8547, 0.6869], ["W", "1a", 0.0215, 0.7261, 0.3414], ["W", "1a", 0.5266, 0.2282, 0.34], ["Sb", "1a", 0.5604, 0.4882, 0.9894], ["O", "1a", 0.1015, 0.9047, 0.556], ["O", "1a", 0.2456, 0.7313, 0.8326], ["O", "1a", 0.2402, 0.4771, 0.3058], ["O", "1a", 0.2977, 0.9818, 0.3031], ["O", "1a", 0.3091, 0.2354, 0.839], ["O", "1a", 0.4478, 0.402, 0.5556], ["O", "1a", 0.5907, 0.2005, 0.1239], ["O", "1a", 0.7489, 0.7153, 0.8455], ["O", "1a", 0.789, 0.0612, 0.3757], ["O", "1a", 0.753, 0.5637, 0.3808], ["O", "1a", 0.7968, 0.2287, 0.8515], ["O", "1a", 0.9534, 0.6885, 0.1253]], "relaxed_in": "r²SCAN", "before_relaxation": {"source": "a calculated one from the Materials Project", "space_group": "P1", "cell": {"a": 5.476, "b": 5.515, "c": 8.978, "alpha": 107.86, "beta": 90.11, "gamma": 90.21}, "sites": [["Bi", "1a", 0, 0, 0], ["Bi", "1a", 0.0602, 0.3564, 0.6906], ["Bi", "1a", 0.4988, 0.853, 0.6893], ["W", "1a", 0.0291, 0.7382, 0.3434], ["W", "1a", 0.5297, 0.2386, 0.3426], ["Sb", "1a", 0.5648, 0.4926, 0.9823], ["O", "1a", 0.1098, 0.8937, 0.5619], ["O", "1a", 0.2592, 0.7155, 0.8413], ["O", "1a", 0.2734, 0.4924, 0.3076], ["O", "1a", 0.2779, 0.9952, 0.3061], ["O", "1a", 0.3066, 0.2219, 0.8436], ["O", "1a", 0.45, 0.3936, 0.5611], ["O", "1a", 0.6077, 0.1786, 0.1281], ["O", "1a", 0.7571, 0.7033, 0.8462], ["O", "1a", 0.7761, 0.0326, 0.3837], ["O", "1a", 0.7791, 0.5337, 0.3845], ["O", "1a", 0.7955, 0.2159, 0.849], ["O", "1a", 0.95, 0.6772, 0.128]]}}, "values": {"formation_energy_eV_per_atom": -1.833, "energy_above_hull_meV_per_atom": 8, "cohesive_energy_eV_per_atom": 5.13, "band_gap_eV": 2.09, "gap_is_direct": false, "least_direct_gap_eV": 2.32, "density_g_per_cm3": 8.69, "volume_Å3_per_atom": 13.89, "magnetic_order": "none", "formation_energy_with_spin_orbit_eV_per_atom": -1.745, "band_gap_with_spin_orbit_eV": 2.02, "least_direct_gap_with_spin_orbit_eV": 2.24, "dimensions_of_bonding": 3, "is_polar": true, "nearest_neighbours_Å": {"W–O": 1.78, "Sb–O": 2.03, "Bi–O": 2.14}, "neighbours": {"Bi1": "6 O at 2.19 to 2.77 Å [1 more O at 3.14 Å]", "Bi2": "6 O at 2.18 to 2.61 Å [1 more O at 3.06 Å]", "Bi3": "7 O (6 at 2.14 to 2.64 and 1 at 2.99 Å) [3 more O at 3.51 to 3.61 Å]", "W1 and W2": "6 O (4 at 1.78 to 1.88 and 2 at 2.15 to 2.19 Å) [WO₆ octahedron, uneven bonds, angles 80 to 101°]", "Sb": "6 O at 2.03 to 2.80 Å [1 more O at 3.29 Å]", "O1 and O6": "1 W at 1.87 to 1.88 Å and 2 Bi at 2.41 to 2.53 Å", "O2": "3 Bi (1 at 2.14, 1 at 2.19 and 1 at 2.27 Å) and 1 Sb at 2.80 Å", "O3, O4 and O9": "2 W (1 at 1.78 to 1.79 and 1 at 2.15 to 2.19 Å) (155 to 163° apart)", "O5": "1 Sb at 2.09 Å and 3 Bi (1 at 2.18, 1 at 2.36 and 1 at 2.77 Å)", "O7 and O12": "1 W at 1.87 to 1.88 Å, 1 Sb at 2.26 to 2.52 Å and 1 Bi at 2.33 to 2.59 Å", "O8": "3 Bi (1 at 2.19, 1 at 2.24 and 1 at 2.61 Å) and 1 Sb at 2.28 Å", "O10": "2 W at 1.80 and 2.15 Å (152° apart) and 1 Bi at 2.99 Å", "O11": "1 Sb at 2.03 Å and 3 Bi (1 at 2.27, 1 at 2.36 and 1 at 2.64 Å)"}, "shortest_distances_of_other_pairs_Å": {"Bi–Sb": 3.65, "Bi–Bi": 3.65, "Bi–W": 3.76, "W–Sb": 3.78, "W–W": 3.83}, "lowest_mixture_of_other_formulas": [{"formula": "Bi2WO6", "space_group": "Pca2_1", "share_of_atoms": 0.75, "formation_energy_eV_per_atom": -1.844, "structure_is_from": "the Materials Project"}, {"formula": "WSb2O6", "space_group": "P-1", "share_of_atoms": 0.25, "formation_energy_eV_per_atom": -1.832}], "energy_above_that_mixture_meV_per_atom": 8}, "notes_on_the_results": {"notes": ["Through its 6 O, Bi1 shares edges with 4 Bi and 2 Sb, and corners with 2 W and 2 Sb. Through its 6 O, Bi2 shares edges with 4 Bi and 2 Sb, and corners with 2 Bi (Bi–O–Bi 112 to 114°) and 2 W. Through its 7 O, Bi3 shares edges with 4 Bi, 1 W and 2 Sb, and corners with 2 Bi and 2 W. Through its 6 O, W1 shares corners with 4 Bi, 4 W (W–O–W 152 to 163°) and 1 Sb. Through its 6 O, W2 shares an edge with 1 Bi, and corners with 2 Bi, 4 W (W–O–W 152 to 163°) and 1 Sb. Through its 6 O, Sb shares edges with 6 Bi, and corners with 2 Bi and 2 W.", "The formation energy is relative to rhombohedral Bi, bcc W, rhombohedral Sb and O₂ molecules.", "No moments survive from a start with parallel spins.", "The band gap is indirect, from a point near k = (0.48, −0.45, 0.66) to a point near k = (0.11, 0.01, −0.45). The least direct gap lies at a point near k = (0.13, 0.02, −0.39). Here k is in the reciprocal axes of the conventional cell.", "Without spin–orbit coupling, a wide gap in r²SCAN of an oxide of Bi is typically within about 10% of the measured edge of absorption."]}, "run_times": {"relaxation_and_ground_state": ["The learned potential PET-MAD, first guess at the structure, which DFT may not use (18 atoms): 15 s on 4 vCPUs (AMD EPYC).", "r²SCAN single point, 2 runs (18 atoms): 12 s (36 k-points, spin-polarised) and 20 s (196 k-points) on 16 vCPUs (AMD EPYC).", "r²SCAN single point (18 atoms, 24 k-points): 15 s on 4 vCPUs (AMD EPYC).", "r²SCAN relaxation (18 atoms, 36 k-points, 9 steps): 21 s on 16 vCPUs (AMD EPYC).", "r²SCAN single point with band energies, 3 runs (18 atoms, 36 k-points): from 13 s (bands at 45 k-points) to 22 s (bands at 158 k-points) on 16 vCPUs (AMD EPYC), summing to 49 s.", "r²SCAN+SOC single point with band energies (18 atoms, 24 k-points, bands at 17 k-points): 25 s on 16 vCPUs (AMD EPYC).", "Together these used 36 vCPU-minutes."]}}